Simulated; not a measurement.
{"formula": "Na2NpTiO6", "space_group": "P4mm", "property": "band gap", "method": {"name": "HSE06, without phonons or spin–orbit coupling", "program": "dft", "known_error": "We have no test on such magnets, and in our tests on four magnetic dioxides of actinides HSE06 missed the measured gap by 0.3 eV on average."}, "notes": ["Whether the gap is direct is judged in the zone of the magnetic cell, which is twice as large as the crystal's primitive cell and folds its bands.", "Spin–orbit coupling, which is left out, splits a partly filled f shell, and may change this gap markedly.", "The remaining notes are on the crystal's structure and ground state.", "A partly filled 5f shell has several states in r²SCAN, and a calculation can end in one that is up to 0.1 eV per atom above the lowest, with another gap and another ranking of the magnetic orders.", "The ground state's moments on neptunium are the spins alone, without the orbital moments that spin–orbit coupling brings. The real moments on neptunium, and their order, may be quite different, or they may vanish.", "r²SCAN puts the filled 5f levels of neptunium too high and the empty ones too low, so the real gap may be much wider than r²SCAN's, as it was by 1.5 to 2 eV in our tests of three dioxides.", "r²SCAN can choose the wrong magnetic order, or give one to a crystal that really has none."], "values": {"band_gap_eV": 3.46, "gap_type": "indirect, but nearly direct", "least_direct_gap_eV": 3.47, "band_gap_with_spin_orbit_eV": null}, "structure": {"cell": {"a": 5.584, "c": 4.222}, "sites": [["Na", "2c", 0.5, 0, 0], ["Np", "1a", 0, 0, 0.4243], ["Ti", "1b", 0.5, 0.5, 0.4894], ["O", "1a", 0, 0, 0.9211], ["O", "1b", 0.5, 0.5, 0.8959], ["O", "4d", 0.2545, 0.2545, 0.4051]], "relaxed_in": "r²SCAN", "starting_structure": "a calculated one from the Alexandria database"}, "ground_state": {"method": "r²SCAN", "program": "dft", "energy_above_hull_meV_per_atom": 69, "band_gap_eV": 1.84, "band_gap_with_spin_orbit_eV": 1.59, "magnetic_order": "antiferromagnetic"}, "notes_on_the_results": {"notes": ["HSE06 with spin–orbit coupling isn't set up here for magnets. The change that the coupling makes in r²SCAN would leave a gap of 3.21 eV, but what it does to this partly filled shell there needn't hold in HSE06."]}, "run_times": {"this_property": ["HSE06 single point with band energies, 2 runs (20 atoms, 36 k-points, bands at 4 k-points, spin-polarised): 4.5 to 7.0 min each on 16 vCPUs (Intel Xeon).", "PBEsol+U single point, 2 runs (20 atoms, 8 k-points, spin-polarised): 8 to 20 s each on 4 vCPUs (Intel Xeon).", "PBEsol+U search for the lowest filling of the orbitals (20 atoms, 8 k-points, spin-polarised, light settings): 28 s on 4 vCPUs (Intel Xeon).", "Together these used 3.1 vCPU-hours."]}}